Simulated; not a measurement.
{"formula": "V4GaAl", "space_group": "Cmmm", "property": "Bader charges", "method": {"name": "r²SCAN, with Bader's analysis of the density", "program": "our DFT code", "known_error": "In our tests on over 100 crystals, our DFT code's and VASP's mean charges of an element differed by 0.01 e in the median, and by about 0.3 e at most, in perchlorates, where our DFT code's match a calculation with all the electrons."}, "notes": ["Sites are numbered by element in the order of the structure's list, and are given only where an element's atoms differ by 0.05 e or more.", "A Bader charge is not an oxidation state: in a salt it's usually smaller, and in an alloy it also counts how the atoms share the space.", "Our own script averages the atoms' charges, and gives any maximum of the density on a bond between two like atoms of a non-metal or metalloid to those atoms.", "Electrons between the atoms, as in an electride, count as an atom's unless the density has a maximum there."], "caution": "The crystal's structure or ground state is in some doubt; see the notes after the results.", "values": {"mean_charges_e": {"V": 0.2, "Ga": -0.83, "Al": 0.01}, "charges_of_unlike_sites_e": {"V1": 0.25, "V2": 0.16}, "mean_basin_volumes_Å3": {"V": 13.2, "Ga": 17.4, "Al": 14.2}}, "structure": {"cell": {"a": 4.421, "b": 8.585, "c": 4.437}, "sites": [["V", "4i", 0, 0.3222, 0], ["V", "4j", 0, 0.1798, 0.5], ["Ga", "2a", 0, 0, 0], ["Al", "2c", 0.5, 0, 0.5]], "relaxed_in": "r²SCAN", "starting_structure": "a calculated one from the Alexandria database"}, "ground_state": {"method": "r²SCAN", "program": "our DFT code", "energy_above_hull_meV_per_atom": 53, "magnetic_order": "antiferromagnetic"}, "notes_on_the_results": {"notes": ["The remaining notes are on the crystal's structure and ground state.", "DFT often gives a metal weak moments that the real one lacks, so this one's may not be real.", "In its magnetic order, a distortion shifts atoms by up to 0.01 Å, which is averaged out in the structure that is given."]}, "run_times": {"this_property": ["Our DFT code, r²SCAN single point with Bader charges (12 atoms, 576 k-points, spin-polarised): 70 s on 16 vCPUs (AMD EPYC)."]}}